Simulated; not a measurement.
{"formula": "NaMnO2", "space_group": "C2/m", "property": "altermagnetism and spin splitting", "method": {"name": "r²SCAN+U (U = 1.7 eV on Mn)", "program": "dft", "known_error": "Its classing of a given order agreed with a second analysis for all 137 antiferromagnets in our tests, so it is as sure as the calculated order and structure."}, "notes": ["These values belong to the calculated collinear order, which may well not be the real one, and another order would have others.", "The remaining notes are on the crystal's structure and ground state.", "In our tests on oxides, the gap in r²SCAN with a U missed measured ones by 0.5 eV on average, and was about as often too wide as too narrow.", "r²SCAN+U can choose the wrong magnetic order, or give one to a crystal that really has none."], "structure": {"cell": {"a": 5.675, "b": 2.867, "c": 5.774, "beta": 113.26}, "sites": [["Na", "2a", 0, 0, 0], ["Mn", "2d", 0, 0.5, 0.5], ["O", "4i", 0.2059, 0, 0.7061]], "relaxed_in": "r²SCAN+U (U = 1.7 eV on Mn)", "starting_structure": "a measured one from the Crystallography Open Database"}, "values": {"is_altermagnet": false, "largest_spin_moment_within_a_sphere_μB": 3.32}, "measured": ["Measured: ordered moment 2.92 μB (for Mn, neutron powder diffraction).", "Measured: ordered moment 2.92 μB (for Mn)."], "ground_state": {"method": "r²SCAN+U", "program": "dft", "energy_above_hull_meV_per_atom": 0, "magnetic_order": "antiferromagnetic"}, "notes_on_the_results": {"notes": ["In the calculated order, spins are opposed in all of the Mn–Mn pairs at 2.87 Å and in half at 3.18 Å. The real crystal's pattern can be another.", "It isn't an altermagnet, since a translation takes one spin's atoms to the other's, which makes the two spins' bands the same at every k-point. None of the orders that were searched is one."]}}